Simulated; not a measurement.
{"formula": "Sc2SiSe", "space_group": "R-3m", "property": "band gap", "method": {"name": "HSE06, without phonons or spin–orbit coupling", "program": "dft", "known_error": "In our tests HSE06 closed several narrow gaps, of up to 0.3 eV, and an optical one of 0.75 eV. A zero can also be false where the real crystal has a lower symmetry."}, "notes": ["The calculation keeps the crystal's symmetry, so it could miss a gap that needs orbitals or charges to order, or atoms to pair."], "values": {"band_gap_eV": 0.0}, "structure": {"cell": {"a": 3.848, "c": 19.329}, "sites": [["Sc", "6c", 0, 0, 0.2547], ["Si", "3a", 0, 0, 0], ["Se", "3b", 0, 0, 0.5]], "relaxed_in": "r²SCAN", "starting_structure": "a calculated one from the Alexandria database"}, "ground_state": {"method": "r²SCAN", "program": "dft", "energy_above_hull_meV_per_atom": 57, "band_gap_eV": 0.0, "magnetic_order": "none"}, "notes_on_the_results": {"notes": ["The remaining notes are on the crystal's structure and ground state.", "Another structure of this formula, one from Alexandria in space group Cmcm, lies 53 meV per atom below the crystal."]}, "run_times": {"this_property": ["HSE06 single point with band energies (4 atoms, 196 k-points, bands at 3 k-points): 32 s on 16 vCPUs (AMD EPYC)."]}}